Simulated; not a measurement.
{"formula": "CrRu5Ga4", "space_group": "P4/mmm", "property": "orbital make-up of the electronic states", "method": {"name": "r²SCAN, with Löwdin's projections of the states", "program": "our DFT code", "known_error": "In our tests on 61 crystals, our DFT code and VASP agreed within 0.05 eV on a centre and 1 point on a share nine times in ten, but another choice of orbitals often changes a share by 10 to 60% of itself, and typically moves a centre by 0.1 eV, or by 0.3 for an early metal's d and 0.7 for a metal's p."}, "notes": ["Our DFT code projects the states on free atoms' orbitals, made orthogonal by Löwdin's method, and our own script averages over energy, so counts and shares are approximate.", "A shell's centre is the mean energy of the middle 80% of its filled states, over all its element's atoms, and its marks are the means around their 10% and 90% points. Its count includes its share of the bonds, so a formally empty shell has one too.", "Energies are from the Fermi level, and states are counted down to −12 eV, or −17 for Cr 3d, Ga 4s and Ga 4p. A shell may have gaps between its marks, so its centre is a mean and needn't be a level. Weight in a distant band can pull a mark far out, and the centre too.", "Densities of states are of both spins, and are converged to about 5%, except beside narrow peaks and in dips. Those at the Fermi level are averaged over about 0.1 eV, so beside a steep edge they take in its tail.", "The rest of the states lies in shells that aren't named, such as most elements' outer s, or in no orbital, as between the atoms. Most metals' empty p shells aren't projected on, so their neighbours' counts and shares take in part of that weight.", "The remaining notes are on the crystal's structure and ground state.", "r²SCAN puts the magnetic metals Cr, Fe and Co too low in energy beside many of their compounds, so one that has been made can seem unstable, most of all where that element is among its competing phases.", "r²SCAN can give a metal moments that are too large, or that the real one lacks, and can choose the wrong order."], "structure": {"cell": {"a": 2.985, "c": 15.029}, "sites": [["Cr", "1a", 0, 0, 0], ["Ru", "1d", 0.5, 0.5, 0.5], ["Ru", "2h", 0.5, 0.5, 0.0984], ["Ru", "2h", 0.5, 0.5, 0.2982], ["Ga", "2g", 0, 0, 0.2004], ["Ga", "2g", 0, 0, 0.3997]], "relaxed_in": "r²SCAN", "starting_structure": "a calculated one from the Alexandria database"}, "values": {"filled_shells": {"Cr 3d": {"electrons_per_atom": 4.9, "centre_eV": -2.39, "lower_mark_eV": -4.5, "upper_mark_eV": -0.4}, "Ru 4d": {"electrons_per_atom": 7.4, "centre_eV": -2.31, "lower_mark_eV": -5.0, "upper_mark_eV": -0.5}, "Ga 4s": {"electrons_per_atom": 0.9, "centre_eV": -7.54, "lower_mark_eV": -9.6, "upper_mark_eV": -4.4}, "Ga 4p": {"electrons_per_atom": 2.0, "centre_eV": -4.02, "lower_mark_eV": -8.0, "upper_mark_eV": -1.2}}, "states_at_the_fermi_level_per_eV_per_atom": 0.67, "mean_states_per_eV_per_atom_in_ranges_from_the_fermi_level": {"−1.5 to 0 eV": 1.1, "−0.3 to 0 eV": 0.79, "0 to 0.3 eV": 0.65, "0 to 1.5 eV": 0.47}, "shares_at_the_fermi_level_percent": {"Ru 4d": 76, "Cr 3d": 13, "Ga 4p": 7, "Ga 4s": 1, "the rest": 4}, "states_at_the_fermi_level_per_eV_per_atom_of_its_element": {"Cr 3d": 0.85, "Ru 4d": 1.03, "Ga 4s": 0.013, "Ga 4p": 0.11}}, "ground_state": {"method": "r²SCAN", "program": "our DFT code", "energy_above_hull_meV_per_atom": 23, "magnetic_order": "antiferromagnetic"}, "notes_on_the_results": {"notes": ["Within 1.5 eV of the Fermi level the density of states, per eV and atom and averaged over about 0.1 eV, is highest (1.28) at −0.60 eV. Within 1.5 eV of the Fermi level it is lowest (0.33) at +0.65 eV."]}, "run_times": {"this_property": ["Our DFT code, r²SCAN single point with density of states (20 atoms, 432 k-points, 1,452-point k-mesh for the density of states, spin-polarised): 2.2 min on 16 vCPUs (AMD EPYC)."]}}